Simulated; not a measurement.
{"formula": "Mg3HfFe8", "space_group": "R3m", "property": "electric field gradients and quadrupole couplings", "method": {"name": "r²SCAN", "program": "dft", "known_error": "In our tests on 74 crystals, none a known magnet or with a U, 83 quadrupole couplings lay typically 10% from the measured ones, but small ones can be far off, and in four salts with nearly degenerate d orbitals Fe's Mössbauer splittings were mostly 1.6 to 3 times too large."}, "notes": ["The gradients are for atoms at rest. Vzz is the tensor's principal value of largest size. A coupling is the size of eQVzz/h, for the isotope's tabulated quadrupole moment Q (Stone, IAEA, INDC(NDS)-0833, 2021). A site's number counts its element's sites in the structure's order.", "Spin–orbit coupling is left out, which can move the gradients at and beside Hf. In our tests it moved some heavy elements' by next to nothing, and Bi's in Bi₂Se₃ by over half.", "The gradients are those of the magnetic state, whose order, uneven filling of the orbitals or slight distortion can give a site a gradient or an asymmetry that the structure's symmetry forbids. Where it makes a site's atoms differ, the largest is given. An NQR line leaves out the hyperfine field of that order, which would split it.", "The remaining notes are on the crystal's structure and ground state.", "r²SCAN puts the magnetic metals Cr, Fe and Co too low in energy beside many of their compounds, so one that has been made can seem unstable, most of all where that element is among its competing phases.", "r²SCAN can give a metal moments that are too large, or that the real one lacks, and can choose the wrong order."], "caution": "Some of these results are doubtful; see the notes after them.", "structure": {"cell": {"a": 4.956, "c": 24.304}, "sites": [["Mg", "3a", 0, 0, 0], ["Mg", "3a", 0, 0, 0.1246], ["Mg", "3a", 0, 0, 0.4978], ["Hf", "3a", 0, 0, 0.6232], ["Fe", "3a", 0, 0, 0.3107], ["Fe", "3a", 0, 0, 0.8118], ["Fe", "9b", 0.1661, 0.8339, 0.8952], ["Fe", "9b", 0.1676, 0.8324, 0.3944]], "relaxed_in": "r²SCAN", "starting_structure": "a calculated one from the Alexandria database"}, "values": {"sites": {"Mg1": {"Vzz_1e21_V_per_m2": 0.19, "asymmetry": 0.0, "Vzz_axis": "along c (towards a neighbouring Mg)", "isotope": "25Mg", "quadrupole_coupling_size_MHz": 0.938, "highest_NQR_line_MHz": 0.281}, "Mg2": {"Vzz_1e21_V_per_m2": 0.05, "asymmetry": 0.0, "Vzz_axis": "along c (towards a neighbouring Mg)", "isotope": "25Mg", "quadrupole_coupling_size_MHz": 0.233, "highest_NQR_line_MHz": 0.07}, "Mg3": {"Vzz_1e21_V_per_m2": -0.26, "asymmetry": 0.0, "Vzz_axis": "along c (towards a neighbouring Hf)", "isotope": "25Mg", "quadrupole_coupling_size_MHz": 1.24, "highest_NQR_line_MHz": 0.371}, "Hf": {"Vzz_1e21_V_per_m2": -0.87, "asymmetry": 0.0, "isotope": "177Hf", "quadrupole_coupling_size_MHz": 71.0, "highest_NQR_line_MHz": 15.2}, "Fe1": {"Vzz_1e21_V_per_m2": -8.1, "asymmetry": 0.0}, "Fe2": {"Vzz_1e21_V_per_m2": -10.0, "asymmetry": 0.0}, "Fe3": {"Vzz_1e21_V_per_m2": -8.22, "asymmetry": 0.19}, "Fe4": {"Vzz_1e21_V_per_m2": -9.19, "asymmetry": 0.25}}}, "ground_state": {"method": "r²SCAN", "program": "dft", "energy_above_hull_meV_per_atom": 123, "magnetic_order": "ferrimagnetic"}, "notes_on_the_results": {"notes": ["At Hf, Fe1, Fe2, Fe3 and Fe4, a coarser mesh of k-points may change the gradient by up to a quarter, or by 0.04 × 10²¹ V/m² where it is small."]}, "run_times": {"this_property": ["r²SCAN single point with electric field gradients, 2 runs (12 atoms, spin-polarised): 69 s (1,323 k-points) and 73 s (500 k-points) on 16 vCPUs."]}}